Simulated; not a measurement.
{"formula": "Zr4MnBi2", "space_group": "I4/mcm", "property": "vacancy", "of": {"defect": "Zr vacancy", "charge": 0}, "method": {"name": "r²SCAN supercell, relaxed in a fixed cell", "program": "dft", "known_error": "In 25 pure metals the vacancy's energy was 0.3 eV from the measured one on average and up to 1.1 eV off; no alloy or metallic compound was checked, and of magnetic compounds only two oxides, whose O vacancies were 0.3 and 0.9 eV too high."}, "notes": ["It is in an antiferromagnetic supercell of 56 atoms that repeats every 10.7 Å.", "In the compound the chemical potential of Zr is at most its element's, and wherever it is lower, the vacancy costs less by as much.", "The values leave out spin–orbit coupling.", "The remaining notes are on the crystal's structure and ground state.", "r²SCAN can give a metal moments that are too large, or that the real one lacks, and can choose the wrong order."], "structure": {"cell": {"a": 11.17, "c": 5.363}, "sites": [["Zr", "16k", 0.0816, 0.1988, 0], ["Mn", "4a", 0, 0, 0.25], ["Bi", "8h", 0.1419, 0.6419, 0]], "relaxed_in": "r²SCAN", "starting_structure": "a calculated one, made by putting other elements into a structure from the Materials Project or the Crystallography Open Database and relaxing it with the learned potential PET-OMat"}, "values": {"formation_energy_with_its_atom_put_in_its_element_eV": 2.41, "the_same_with_no_atom_moved_eV": 2.71, "element_as": "ω-Zr (space group P6/mmm, lower in r²SCAN than its usual form)", "change_of_net_moment_muB": 1.7}, "ground_state": {"method": "r²SCAN", "program": "dft", "energy_above_hull_meV_per_atom": 0, "magnetic_order": "antiferromagnetic"}, "notes_on_the_results": {"notes": ["Relaxing moves the nearest atoms: 2 Mn by 0.03 Å outwards; 4 Bi by 0.04 Å outwards on average; 4 Zr by 0.14 Å inwards.", "A learned potential (PET-OMat) gave DFT its first guess, and found no other low minimum by pushing the atoms around this vacancy."]}, "run_times": {"this_property": ["The learned potential PET-OMat, relaxations of a supercell with a vacancy (55 atoms, 1 defect position): 35 s on 16 vCPUs (AMD EPYC).", "r²SCAN relaxation in a fixed cell, 2 runs (3×3×3 k-mesh, spin-polarised): 3.1 min (55 atoms, 5 steps) and 3.8 min (56 atoms, 4 steps) on 16 vCPUs (AMD EPYC).", "r²SCAN single point, 4 runs (spin-polarised): from 13 s (28 atoms, 54 k-points) to 10 min (55 atoms, 108 k-points) on 16 vCPUs (AMD EPYC), summing to 14 min.", "Together these used 5.6 vCPU-hours.", "Its runs, timed or not, include those on the perfect crystal, but not any shared ones behind its element's energy."]}}